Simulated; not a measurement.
{"formula": "LaPO4", "space_group": "I4_1/amd", "property": "spin–orbit splittings at the band edges", "method": {"name": "r²SCAN with spin–orbit coupling", "program": "dft", "known_error": "In our tests on 11 semiconductors with no atom heavier than tellurium, r²SCAN's split-off energies were typically 5% under the measured ones (in Carrier and Wei, arXiv:cond-mat/0403409), while its gaps are usually too narrow, and its spin splittings have had only one test against measurement (Sakano et al., arXiv:1205.3005)."}, "notes": ["The bands, and so the gap, were made self-consistent with spin–orbit coupling, with no atom moved.", "The crystal has an inversion, which with time reversal keeps every level twofold, so no band's spins are split.", "The remaining notes are on the crystal's structure and ground state.", "The gap in r²SCAN is typically 20 to 30% too narrow, by our tests."], "structure": {"origin_choice": 2, "cell": {"a": 7.233, "c": 6.326}, "sites": [["La", "4a", 0, 0.75, 0.125], ["P", "4b", 0, 0.25, 0.375], ["O", "16h", 0, 0.0811, 0.2255]], "relaxed_in": "r²SCAN", "starting_structure": "a calculated one from the Open Quantum Materials Database"}, "values": {"r²SCAN_gap_without_the_coupling_eV": 5.48, "r²SCAN_gap_with_the_coupling_eV": 5.49, "valence_top_at": "Γ", "conduction_bottom_at": "Γ", "valence_spin_splitting_meV": 0, "valence_spin_splitting_coefficient_α_eV_Å": 0, "conduction_spin_splitting_meV": 0, "conduction_spin_splitting_coefficient_α_eV_Å": 0}, "measured": ["Measured on LaPO4 (P21/c): band gap 8.7 eV.", "Measured on LaPO4 (P21/c): optical gap 8.0 eV (host exciton creation energy near 10 K)."], "ground_state": {"method": "r²SCAN", "program": "dft", "energy_above_hull_meV_per_atom": 42, "magnetic_order": "none"}, "notes_on_the_results": {"notes": ["Without the coupling, neither edge is a threefold level that lies clear of the other bands, so no split-off energy is given.", "The remaining notes are on the crystal's structure and ground state.", "The crystal lies 42 meV per atom above another structure of this formula, a measured one (COD 9001647) in space group P2_1/c."]}, "run_times": {"this_property": ["r²SCAN+SOC single point with band energies (12 atoms, 4×4×4 k-mesh, with a search for the band edges over many further k-points): 7 s on 16 vCPUs (AMD EPYC)."]}}